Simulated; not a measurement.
{"formula": "Ba2BiNbO6", "space_group": "C2/m", "property": "relaxed structure and formation energy", "method": {"name": "r²SCAN", "program": "dft", "known_error": "On oxides and halides in our tests, it missed measured formation enthalpies by 0.07 eV per atom and volumes by 1% on average. Its competing phases and elements may have used any of our builds. Put on one zero, their energies agreed within 0.13 meV per atom in nine of ten, but about one magnetic run in fifty ended in another state."}, "notes": ["A learned potential took the relaxation's first steps, and DFT finished it. No distortion of lower symmetry was looked for, except any that an order of spins or orbitals brings, so the crystal may be unstable against one.", "The values with spin–orbit coupling rest on a further run, with no atom moved. All the others leave it out. In our tests on four compounds of Pb, formation energies lay 0.12 eV per atom below measured enthalpies on average without the coupling, and 0.03 below with it.", "The hull is built from a list of measured and predicted phases of these elements, in the same method. Most of those were relaxed by a learned potential and then loosely by DFT, which in a few left the potential's cell as it was.", "In our tests the cohesive energies of 22 transition metals missed by 0.4 eV per atom on average, and a compound carries its elements' errors in proportion.", "Without spin–orbit coupling, which lowers free atoms of Tl, Pb, Bi and Po, the cohesive energy is too high.", "A label such as O1 counts that element's sites, in the structure's order.", "The formation energy is relative to bcc Ba, rhombohedral Bi, bcc Nb and O₂ molecules.", "With spin–orbit coupling a gap in r²SCAN is usually too narrow, so it needn't be nearer the real one than the gap without."], "values": {"formation_energy_eV_per_atom": -2.695, "energy_above_hull_meV_per_atom": 22, "cohesive_energy_eV_per_atom": 5.68, "band_gap_eV": 2.38, "gap_is_direct": false, "least_direct_gap_eV": 2.43, "density_g_per_cm3": 7.08, "volume_Å3_per_atom": 15.77, "magnetic_order": "none", "formation_energy_with_spin_orbit_eV_per_atom": -2.645, "band_gap_with_spin_orbit_eV": 2.01, "least_direct_gap_with_spin_orbit_eV": 2.06, "dimensions_of_bonding": 3, "is_polar": false, "nearest_neighbours_Å": {"Nb–O": 2.0, "Bi–O": 2.34, "Ba–O": 2.7}, "neighbours": {"Ba": "11 O at 2.70 to 3.30 Å [1 more O at 3.42 Å]", "Bi": "6 O at 2.34 Å [BiO₆ octahedron]", "Nb": "6 O at 2.00 Å [NbO₆ octahedron]", "O1": "1 Nb at 2.00 Å, 1 Bi at 2.34 Å (Nb–O–Bi 159°) and 3 Ba (1 at 2.70 and 2 at 3.06 Å)", "O2": "1 Nb at 2.00 Å, 1 Bi at 2.34 Å (Nb–O–Bi 164°) and 4 Ba (2 at 2.80 to 2.83 and 2 at 3.23 to 3.30 Å)"}, "shortest_distances_of_other_pairs_Å": {"Ba–Nb": 3.69, "Ba–Bi": 3.71}, "lowest_mixture_of_other_formulas": [{"formula": "Ba5Nb4O15", "space_group": "P-3m1", "share_of_atoms": 0.6, "formation_energy_eV_per_atom": -3.21, "structure_is_from": "the Materials Project"}, {"formula": "Ba2Bi2O5", "space_group": "P2_1/c", "share_of_atoms": 0.225, "formation_energy_eV_per_atom": -2.091, "structure_is_from": "the Materials Project"}, {"formula": "BaBi2O4", "space_group": "C2/m", "share_of_atoms": 0.175, "formation_energy_eV_per_atom": -1.831, "structure_is_by_analogy": true}], "energy_above_that_mixture_meV_per_atom": 22}, "measured": ["Measured on Ba2BiNbO6 (double perovskite, R-3): band gap 2.8 eV (film, 300 K, UV-vis-NIR absorption).", "Measured on Ba2BiNbO6 (double perovskite, R-3): smallest direct gap 3.24 eV (film, UV-vis transmission and reflection)."], "structure": {"cell": {"a": 10.46, "b": 6.044, "c": 6.111, "beta": 125.28}, "sites": [["Ba", "4i", 0.2489, 0, 0.744], ["Bi", "2a", 0, 0, 0], ["Nb", "2d", 0, 0.5, 0.5], ["O", "4i", 0.271, 0, 0.2066], ["O", "8j", 0.0351, 0.2675, 0.3075]], "relaxed_in": "r²SCAN", "before_relaxation": {"source": "a calculated one from the Alexandria database", "space_group": "C2/m", "cell": {"a": 10.577, "b": 6.116, "c": 6.18, "beta": 125.22}, "sites": [["Ba", "4i", 0.2487, 0, 0.7428], ["Bi", "2a", 0, 0, 0], ["Nb", "2d", 0, 0.5, 0.5], ["O", "4i", 0.2703, 0, 0.2038], ["O", "8j", 0.0365, 0.2666, 0.3079]]}}, "notes_on_the_results": {"notes": ["Through its 11 O, Ba shares faces with 4 Ba, 3 Bi and 3 Nb, edges with 2 Ba, 1 Bi and 1 Nb, and corners with 10 Ba. Through its 6 O, Bi shares faces with 6 Ba, edges with 2 Ba, and corners with 6 Nb. Through its 6 O, Nb shares faces with 6 Ba, edges with 2 Ba, and corners with 6 Bi.", "Another structure of this formula, one from the Materials Project in space group R-3, is level with the crystal, and has nearly the same volume.", "No moments survive from a start with parallel spins.", "The band gap is indirect, from the zone-boundary point k = (0.5, 0.5, 0) to the zone-boundary point k = (1, 0, −0.5). The least direct gap lies at the zone-boundary point k = (1, 0, −0.5). Here k is in the reciprocal axes of the conventional cell.", "Without spin–orbit coupling, a wide gap in r²SCAN of an oxide of Bi is typically within about 10% of the measured edge of absorption."]}, "run_times": {"relaxation_and_ground_state": ["The learned potential PET-MAD, first guess at the structure, which DFT may not use (10 atoms): 9 s on 4 vCPUs (AMD EPYC).", "r²SCAN single point, 3 runs (10 atoms): from 7 s (48 k-points) to 20 s (4×4×4 k-mesh, spin-polarised) on 4 vCPUs (Intel Xeon), summing to 45 s.", "r²SCAN relaxation (10 atoms, 4×4×4 k-mesh, 4 steps): 13 s on 4 vCPUs (Intel Xeon).", "r²SCAN single point with band energies (10 atoms, 4×4×4 k-mesh, bands at 134 k-points): 8 s on 16 vCPUs (Intel Xeon).", "r²SCAN single point with band energies (10 atoms, 4×4×4 k-mesh, bands at 55 k-points): 6 s on 4 vCPUs (AMD EPYC).", "r²SCAN+SOC single point with band energies, 2 runs (10 atoms, 48 k-points): 8 s (with a search for the band edges over many further k-points) and 9 s (bands at 8 k-points) on 16 vCPUs (Intel Xeon).", "Together these used 12 vCPU-minutes."]}}